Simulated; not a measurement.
{"series": "The Al vacancy on TiAl (L10)", "what_changes": "the face", "about": "These values are gathered from the members' own records, and the series may have further members that aren't given here. A pair of members is compared in the methods that have both. The methods disagree on it if two put it in opposite orders, each by more than any stated margin, and it's otherwise too close to tell if one is within that margin. Signs are counted likewise. A percentage is null where the mean size is within the margin. Agreement between methods doesn't show that they're right.", "quantities": [{"quantity": "its migration barrier in the easiest direction, in eV", "methods_and_checks": ["Plane-wave DFT, on the structures of each member's meta-GGA, which began from a learned potential's search. PBEsol and RPBE are single points. A migration barrier is the highest saddle of the lowest route found on which the defect advances without end, over the lowest form that has the same atoms, which needn't lie on that route. The faces are bare and relaxed, and are ideal cuts unless a note says otherwise. A plane's energy here is the mean of an ideal cut's two sides, so a single face of another plane can be lower. This method missed its lab check. The main method differed from 11 measured barriers of a metal's own adatom, on faces of Al, Cu, Ir, Rh and W, by 22% on average (9 too high), and gave no value for 1 more. Our limit for passing is 20%. Vacancies, formation energies and compounds' faces are unchecked."], "members": [{"member": "(001)"}, {"member": "(100)"}, {"member": "(101)"}, {"member": "(111)"}]}, {"quantity": "its activation energy in the easiest direction, with its effective formation from the bulk at the exact composition, in eV", "methods_and_checks": ["Plane-wave DFT, on the structures of each member's meta-GGA, which began from a learned potential's search. PBEsol and RPBE are single points. A migration barrier is the highest saddle of the lowest route found on which the defect advances without end, over the lowest form that has the same atoms, which needn't lie on that route. The faces are bare and relaxed, and are ideal cuts unless a note says otherwise. A plane's energy here is the mean of an ideal cut's two sides, so a single face of another plane can be lower. This method missed its lab check. The main method differed from 11 measured barriers of a metal's own adatom, on faces of Al, Cu, Ir, Rh and W, by 22% on average (9 too high), and gave no value for 1 more. Our limit for passing is 20%. Vacancies, formation energies and compounds' faces are unchecked."], "members": [{"member": "(001)"}, {"member": "(100)"}, {"member": "(101)"}]}]}